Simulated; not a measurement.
{"formula": "BaCu2Sb3", "space_group": "I4/mmm", "property": "plasma frequency and Fermi velocity", "method": {"name": "r²SCAN+rVV10", "program": "The DFT code and BoltzTraP2 26.3.1", "known_error": "In our tests on 28 metals, its plasma frequencies missed the measured ones by 13% in the median and were mostly too high, most of all in the magnets Fe and FeSn, at 1.7 and 2.6 times the measured."}, "notes": ["BoltzTraP2 interpolated the bands from 1223 irreducible k-points. The sums over the Fermi surface are at 300 K, without spin–orbit coupling. The plasma frequency is Drude's, unscreened. All electrons are taken to have one mean free path λ, which isn't calculated. Correlations that make electrons heavier are left out."], "structure": {"cell": {"a": 4.762, "c": 26.041}, "sites": [["Ba", "4e", 0, 0, 0.1558], ["Cu", "4d", 0, 0.5, 0.25], ["Cu", "4e", 0, 0, 0.4007], ["Sb", "4e", 0, 0, 0.3011], ["Sb", "8g", 0, 0.5, 0.054]], "relaxed_in": "r²SCAN+rVV10", "starting_structure": "a calculated one from the Alexandria database"}, "values": {"plasma_frequency_eV": 5.32, "rms_fermi_velocity_1e5_m_per_s": 10.6, "resistivity_times_mean_free_path_1e-16_ohm_m2": 19.7, "lowest_plasma_frequency_eV": 1.05, "highest_plasma_frequency_eV": 6.48, "resistivity_times_mean_free_path_along_best_axis_1e-16_ohm_m2": 13.4, "resistivity_times_mean_free_path_along_worst_axis_1e-16_ohm_m2": 299}, "ground_state": {"method": "r²SCAN+rVV10", "program": "dft", "energy_above_hull_meV_per_atom": 78, "magnetic_order": "none"}, "notes_on_the_results": {"notes": ["The plasma frequency is 6.48 eV in the ab plane and 1.05 along c, with a root mean square of 5.32. On their own k-mesh, these sums have 0.24 states per eV and atom at the Fermi level.", "The resistivity times λ is 13.4 × 10⁻¹⁶ Ω m² in the ab plane and 299 along c, with a harmonic mean of 19.7."]}, "run_times": {"this_property": ["r²SCAN+rVV10 single point with band energies, 10 runs (12 atoms, 144 k-points): from 14 s (bands at 35 k-points) to 1.8 min (bands at 612 k-points) on 16 vCPUs, summing to 8.2 min.", "BoltzTraP2, band interpolation and Boltzmann transport, 5 runs (12 atoms, 7 bands): from 8 s (35 irreducible k-points) to 14 s (1,223 irreducible k-points) on 4 vCPUs (AMD EPYC), summing to 51 s.", "Together these used 2.2 vCPU-hours."]}}